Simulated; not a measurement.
{"formula": "SrPr2Sc2O7", "space_group": "I4/mmm", "property": "elastic stiffness", "method": {"name": "r²SCAN, from the stresses under strains of about 1% with the atoms relaxed, at 0 K", "program": "our DFT code", "known_error": "In our tests of r²SCAN on semiconductors and insulators without moments, the bulk modulus was typically 6% from the measured one (167 crystals), and the shear modulus 4%, mostly too high (57)."}, "notes": ["The constants are the independent ones, in Voigt's notation, with x along a and y in the plane of a and b.", "The first three moduli are a polycrystal's, as Hill's means of Reuss's and Voigt's bounds, and they give the sound speeds and the Debye temperature. The hydrostatic bulk modulus is a single crystal's, in the limit of zero pressure. The minimum conductivity is Cahill's estimate of what vibrations alone would carry in the same solid fully disordered, at high temperature, and isn't the crystal's.", "An elastically stable crystal can still have unstable vibrations.", "With 4f held in the core, any softening from those electrons' order or their response to a strain is left out. In our tests on 19 such crystals of trivalent lanthanides, eight of them elements, the bulk modulus was typically 4% from the measured one.", "The remaining notes are on the crystal's structure and ground state.", "Pr is calculated as trivalent, with its 4f electrons held in the core, so their moment and levels are left out. Its PAW file is pslibrary's, regenerated with an added f projector that was set by agreement with VASP.", "Pr's filled 4f level can really lie above the anions' bands, and narrow the gap greatly.", "The gap in r²SCAN is usually too narrow, unless a real 4f level lies inside it."], "values": {"bulk_modulus_GPa": 152, "shear_modulus_GPa": 73.9, "young_modulus_GPa": 191, "poisson_ratio": 0.29, "elastically_stable": true, "elastic_constants_GPa": {"C11": 264, "C12": 75.3, "C13": 105, "C33": 267, "C44": 65.7, "C66": 71.9}, "density_g_per_cm3": 5.63, "hydrostatic_bulk_modulus_GPa": 151, "bulk_modulus_bounds_GPa": [151, 152], "shear_modulus_bounds_GPa": [73.2, 74.6], "universal_anisotropy_index": 0.1, "bulk_over_shear_modulus": 2.05, "young_moduli_along_x_y_z_GPa": [218, 218, 202], "linear_compressibilities_along_x_y_z_per_TPa": [2.36, 2.36, 1.89], "longitudinal_sound_speed_km_per_s": 6.67, "transverse_sound_speed_km_per_s": 3.62, "mean_sound_speed_km_per_s": 4.04, "debye_temperature_K": 499, "minimum_lattice_thermal_conductivity_W_per_m_K": 1.3}, "structure": {"cell": {"a": 4.035, "c": 20.705}, "sites": [["Sr", "2a", 0, 0, 0], ["Pr", "4e", 0, 0, 0.1823], ["Sc", "4e", 0, 0, 0.4016], ["O", "2b", 0, 0, 0.5], ["O", "4e", 0, 0, 0.293], ["O", "8g", 0, 0.5, 0.1084]], "relaxed_in": "r²SCAN", "starting_structure": "a calculated one from the Open Quantum Materials Database"}, "ground_state": {"method": "r²SCAN", "program": "our DFT code", "energy_above_hull_meV_per_atom": 49, "magnetic_order_without_4f_moments": "none"}, "run_times": {"this_property": ["Our DFT code, r²SCAN relaxation in a fixed cell for the elastic constants, 2 runs (12 atoms, 100 k-points, 7 steps): 20 to 21 s each on 16 vCPUs (AMD EPYC).", "Our DFT code, r²SCAN relaxation in a fixed cell for the elastic constants, 3 runs (12 atoms, 100 k-points): from 15 s (3 steps) to 35 s (6 steps) on 4 vCPUs (AMD EPYC), summing to 79 s.", "Together these used 16 vCPU-minutes."]}}